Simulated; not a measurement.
{"formula": "Ta5Nb4Fe", "space_group": "P4/mmm", "property": "surface energy and work function", "of": {"face": "(1 0 0)", "terminations": ["5 Ta, with Nb4Fe at 1.63 Å beneath it as cut", "Nb4Fe, with 5 Ta at 1.63 Å beneath it as cut"]}, "method": {"name": "r²SCAN on a slab", "program": "dft", "known_error": "In our r²SCAN tests on four faces of Fe and Ni, work functions were 0.25 to 1.0 eV too low, and Fe's mean surface energy matched measurement; other magnets' are untested."}, "notes": ["The slab was started in the crystal's magnetic order, and no other was tried at the face.", "The surface stress is rough: in our test on one face of a metal, it went from 0.8 to 1.9 N/m with the mesh and the thickness.", "The moments are sizes, for each element's outermost atoms, however deep those lie. Each is within a sphere whose radius is about 0.4 of its atom's shortest bond, so a change in that bond at the face changes the value by that alone.", "The cut breaks 30.1 Ta–Nb (2.83 to 2.86 Å), 9.4 Ta–Ta (3.26 Å), 7.5 Nb–Nb (3.26 Å) and 7.5 Ta–Fe (2.74 Å) bonds per nm², for the two new faces together.", "The slab's two sides differ, so its energy and stress are their means, and any pair of numbers is in the order of the terminations.", "The slab is bare and stoichiometric. A learned potential (PET-OMat) chose its cut and starting positions, from which r²SCAN relaxed it, with its middle held. A reconstruction may have been missed, and no other thickness was tried.", "The values leave out spin–orbit coupling.", "The remaining notes are on the crystal's structure and ground state.", "r²SCAN puts the magnetic metals Cr, Fe and Co too low in energy beside many of their compounds, so one that has been made can seem unstable, most of all where that element is among its competing phases.", "r²SCAN can give a metal moments that are too large, or that the real one lacks, and can choose the wrong order."], "caution": "The crystal's structure or ground state is in some doubt; see the notes after the results.", "structure": {"cell": {"a": 3.256, "c": 16.347}, "sites": [["Ta", "1a", 0, 0, 0], ["Ta", "2g", 0, 0, 0.2067], ["Ta", "2g", 0, 0, 0.4095], ["Nb", "2h", 0.5, 0.5, 0.1026], ["Nb", "2h", 0.5, 0.5, 0.3071], ["Fe", "1d", 0.5, 0.5, 0.5]], "relaxed_in": "r²SCAN", "starting_structure": "a calculated one from the Alexandria database", "slab": {"atoms": 80, "thickness_A": 13.0, "surface_cell": {"a": 3.26, "b": 32.69, "gamma": 90.0}}}, "values": {"mean_surface_energy_J_per_m2": 2.62, "work_function_eV": [3.76, 3.56], "mean_tensile_surface_stress_averaged_over_directions_N_per_m": 1.1, "outer_atoms_move_out_from_slab_middle_A": [{"Ta": -0.21}, {"Nb": -0.11, "Fe": -0.29}], "moment_within_spheres_of_topmost_atoms_μB": [{"Fe": 1.84}, {"Fe": 2.9}], "their_moment_within_spheres_in_the_crystal_μB": [{"Fe": 1.95}, {"Fe": 1.95}]}, "ground_state": {"method": "r²SCAN", "program": "dft", "energy_above_hull_meV_per_atom": 38, "magnetic_order": "antiferromagnetic", "kind_of_order_is_decided_in_this_method": false}, "notes_on_the_results": {"notes": ["The remaining notes are on the crystal's structure and ground state.", "The magnetic order is undecided, since the lowest states are too close to rank with confidence."]}, "run_times": {"this_property": ["The learned potential PET-OMat, first guess at the structure, which DFT may not use (20 atoms): 7 s on 4 vCPUs (AMD EPYC).", "The learned potential PET-OMat, screening and relaxations of candidate slabs, 4 runs: from 37 s (at most 96 atoms, 1 face) to 83 s (at most 96 atoms, 7 faces) on 16 vCPUs (Intel Xeon), summing to 3.8 min.", "r²SCAN relaxation in a fixed cell, 4 runs (spin-polarised, cell with vacuum): from 40 s (20 atoms, 144 k-points, 4 steps) to 7.0 min (80 atoms, 24 k-points, 5 steps) on 16 vCPUs, summing to 13 min.", "r²SCAN single point, 7 runs (spin-polarised): from 41 s (20 atoms, 289 k-points, cell with vacuum) to 7.6 min (100 atoms, 24 k-points, cell with vacuum) on 16 vCPUs, summing to 18 min.", "Together these used 9.3 vCPU-hours.", "These runs were for 4 cuts of its faces together."]}}